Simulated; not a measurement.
{"formula": "Mg5Ga", "space_group": "Cmmm", "property": "orbital make-up of the electronic states", "method": {"name": "r²SCAN, with Löwdin's projections of the states", "program": "our DFT code", "known_error": "In our tests on 61 crystals, our DFT code and VASP agreed within 0.05 eV on a centre and 1 point on a share nine times in ten, but another choice of orbitals often changes a share by 10 to 60% of itself, and typically moves a centre by 0.1 eV, or by 0.3 for an early metal's d and 0.7 for a metal's p."}, "notes": ["Our DFT code projects the states on free atoms' orbitals, made orthogonal by Löwdin's method, and our own script averages over energy, so counts and shares are approximate.", "A shell's centre is the mean energy of the middle 80% of its filled states, over all its element's atoms, and its marks are the means around their 10% and 90% points. Its count includes its share of the bonds, so a formally empty shell has one too.", "Energies are from the Fermi level, and states are counted down to −17 eV. A shell may have gaps between its marks, so its centre is a mean and needn't be a level. Weight in a distant band can pull a mark far out, and the centre too.", "Densities of states are of both spins, and are converged to about 5%, except beside narrow peaks and in dips. Those at the Fermi level are averaged over about 0.1 eV, so beside a steep edge they take in its tail."], "caution": "Some of these results are doubtful; see the notes after them.", "structure": {"cell": {"a": 4.394, "b": 13.042, "c": 4.389}, "sites": [["Mg", "2a", 0, 0, 0], ["Mg", "4i", 0, 0.3378, 0], ["Mg", "4j", 0, 0.1597, 0.5], ["Ga", "2c", 0.5, 0, 0.5]], "relaxed_in": "r²SCAN", "starting_structure": "a calculated one from the Alexandria database"}, "values": {"filled_shells": {"Ga 4s": {"electrons_per_atom": 1.7, "centre_eV": -6.12, "lower_mark_eV": -8.1, "upper_mark_eV": -2.3}, "Ga 4p": {"electrons_per_atom": 3.6, "centre_eV": -2.5, "lower_mark_eV": -5.0, "upper_mark_eV": -0.6}}, "states_at_the_fermi_level_per_eV_per_atom": 0.38, "mean_states_per_eV_per_atom_in_ranges_from_the_fermi_level": {"−1.5 to 0 eV": 0.37, "−0.3 to 0 eV": 0.37, "0 to 0.3 eV": 0.38, "0 to 1.5 eV": 0.39}, "shares_at_the_fermi_level_percent": {"Ga 4p": 25, "Ga 4s": 2, "the rest": 73}, "states_at_the_fermi_level_per_eV_per_atom_of_its_element": {"Ga 4s": 0.057, "Ga 4p": 0.58}}, "ground_state": {"method": "r²SCAN", "program": "our DFT code", "energy_above_hull_meV_per_atom": 41, "magnetic_order": "none"}, "notes_on_the_results": {"notes": ["Within 1.5 eV of the Fermi level the density of states, per eV and atom and averaged over about 0.1 eV, is highest (0.42) at +0.80 eV. Within 1.5 eV of the Fermi level it is lowest (0.35) at +0.45 eV.", "The rest of the states lies in shells that aren't named, such as most elements' outer s, or in no orbital, as between the atoms. At the Fermi level it is so large that the named shells are a poor description. Most metals' empty p shells aren't projected on, so their neighbours' counts and shares take in part of that weight."]}, "run_times": {"this_property": ["Our DFT code, r²SCAN single point with density of states (6 atoms, 648 k-points, 3,840-point k-mesh for the density of states): 17 s on 16 vCPUs (Intel Xeon)."]}}